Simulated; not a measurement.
{"property": "segregation of a dopant, solute or vacancy to a planar fault", "host": "Pt", "host_structure": "fcc", "fault": "intrinsic stacking fault on (1 1 1)", "guest": "P on a site of Pt", "series": ["Guests on sites of Pt at the intrinsic stacking fault on (1 1 1) in fcc Pt"], "definition": "A segregation energy is that of the cell with the guest at a site, less that with it at the reference, 12.6 Å from the fault's middle. A negative one means that the fault binds the guest.", "method": "r²SCAN, with plane waves and PAW, in a fixed periodic cell of 132 sites, in which the faults lie 25 Å apart and the guest 9.7 Å from its images. The learned potential PET-MAD, which knows no charge, relaxed 15 starts, with the guest or its neighbours pushed off each site. The plane waves faded out smoothly about a cutoff of 570 eV, with Gaussian smearing of 0.2 eV, and energies are taken to zero width. It was relaxed on 4×4×1 k-points, and its energy is on 7×7×2. The DFT code's search for lower electronic states ran on each final structure, on the coarser mesh, and included magnetic ones. PBEsol and RPBE repeated the main sites as single points on r²SCAN's structures, at 330 and 330 eV. The structures were scaled by 0.994 for PBEsol and 1.013 for RPBE, which brings the pure host to that functional's own volume. There is no spin–orbit coupling, and no vibration or temperature. Neighbours are listed out to 3.40 Å, or to 1.22 times the nearest one's distance if that is more.", "known_errors": "No segregation energy has been checked directly. The changes that they imply in an intrinsic fault's energy missed their check against four measured alloys of Cu and Ag, with 5 to 10% of solute: all fell, as measured, but the median error was 75% (8 mJ/m²), and the three of Cu fell too far. Wider or longer cells, or denser k-meshes, moved the energies of ten substitutional solutes in nonmagnetic elemental metals by 0.005 eV (5%) on average, and at most by 0.02. Larger cells weren't tried in compounds. A search with three times the starts and no symmetry changed one of 13 cases drawn at random, none of them an interstitial, by over 0.01 eV. That was Ni in TiN, by 0.06, which can leave its site in several directions. A metal's expansion is an estimate, corrected by the finer mesh's stress and a guessed stiffness, and can differ by 0.05 Å from its relaxed structure's.", "doubts": ["Some of these results are doubtful; see the notes after them."], "sites": [{"height_ang": -1.17, "r2SCAN": {"without_the_guest": {"stacking": "hexagonal", "neighbours_ang": "6 Pt at 2.787, 3 Pt at 2.806, 3 Pt at 2.832", "bader_charge_e": -0.01}, "neighbours_ang": "1 Pt at 2.273, 1 Pt at 2.404, 1 Pt at 2.415, 2 Pt at 2.500, 1 Pt at 2.528, 1 Pt at 3.110, 1 Pt at 3.172, 1 Pt at 3.190, 1 Pt at 3.308, 1 Pt at 3.343, 1 Pt at 3.371", "move_off_the_site_ang": 0.79, "bader_charge_e": 0.43, "segregation_on_the_coarser_mesh_eV": -0.167}}, {"height_ang": -3.46, "segregation_energy_eV": {"r2SCAN": -0.163, "PBEsol": -0.147, "RPBE": -0.146}, "r2SCAN": {"without_the_guest": {"stacking": "cubic", "neighbours_ang": "3 Pt at 2.781, 6 Pt at 2.787, 3 Pt at 2.806", "bader_charge_e": 0.01}, "neighbours_ang": "1 Pt at 2.298, 1 Pt at 2.327, 1 Pt at 2.430, 1 Pt at 2.474, 1 Pt at 2.480, 1 Pt at 2.784, 1 Pt at 2.938, 1 Pt at 3.164, 1 Pt at 3.221, 1 Pt at 3.272, 1 Pt at 3.291, 1 Pt at 3.397", "move_off_the_site_ang": 0.78, "bader_charge_e": 0.44, "segregation_on_the_coarser_mesh_eV": -0.147}}, {"height_ang": -5.73, "segregation_energy_eV": {"r2SCAN": -0.067}, "r2SCAN": {"without_the_guest": {"stacking": "cubic", "neighbours_ang": "6 Pt at 2.783, 6 Pt at 2.787", "bader_charge_e": 0.0}, "neighbours_ang": "1 Pt at 2.266, 2 Pt at 2.409, 2 Pt at 2.428, 2 Pt at 2.909, 2 Pt at 3.183, 2 Pt at 3.208", "move_off_the_site_ang": 0.71, "bader_charge_e": 0.45, "segregation_on_the_coarser_mesh_eV": -0.078}}, {"height_ang": -10.28, "segregation_energy_eV": {"r2SCAN": 0.018}, "r2SCAN": {"without_the_guest": {"stacking": "cubic", "neighbours_ang": "12 Pt at 2.787", "bader_charge_e": 0.0}, "neighbours_ang": "2 Pt at 2.330, 2 Pt at 2.452, 1 Pt at 2.529, 2 Pt at 2.831, 1 Pt at 3.075, 2 Pt at 3.205, 2 Pt at 3.324, 1 Pt at 3.370", "move_off_the_site_ang": 0.66, "bader_charge_e": 0.41, "segregation_on_the_coarser_mesh_eV": 0.014}}, {"height_ang": -12.56, "role": "the reference", "stands_at_eV": 0.0, "r2SCAN": {"without_the_guest": {"stacking": "cubic", "neighbours_ang": "12 Pt at 2.787", "bader_charge_e": 0.0}, "neighbours_ang": "1 Pt at 2.277, 2 Pt at 2.430, 1 Pt at 2.435, 1 Pt at 2.440, 1 Pt at 2.884, 1 Pt at 2.911, 1 Pt at 3.162, 2 Pt at 3.175, 1 Pt at 3.184", "move_off_the_site_ang": 0.67, "bader_charge_e": 0.43}}], "change_in_the_fault's_energy_for_each_percent_of_those_sites_mJ_per_m2": {"about": "It's an estimate for dilute guests spread at random, with no segregation. One part sums the energies on the 6 atomic planes of Pt nearest the fault, and is uncertain by about 2.6, from the reference alone. The other is from the fault's own stress, as each per cent changes the lattice by +0.03%, taken as alike along all axes.", "r2SCAN": -19.5, "its_parts": {"from_the_sites": -20.7, "from_the_lattice": 1.2}}, "relaxation_volume_at_the_reference_from_the_cell's_pressure_r2SCAN_ang3": 1.4, "clean_fault_r2SCAN": {"energy_mJ_per_m2": 336, "expansion_along_the_normal_ang": 0.08, "volume_for_each_site_ang3": 15.36}, "perfect_crystal_r2SCAN": {"space_group": "Fm-3m (225)", "unstrained_cell_to_which_the_indices_refer": {"a_ang": 3.942, "b_ang": 3.942, "c_ang": 3.942, "alpha": 90.0, "beta": 90.0, "gamma": 90.0}, "bulk_modulus_at_fixed_shape_and_sites_GPa": 271}, "structures_r2SCAN": {"about": "The atoms are those nearest the guest, in Å from it, with z along the fault's normal.", "cell_ang": [[8.361, -4.827, 0.0], [0.0, 9.655, 0.0], [0.0, 0.0, 25.116]], "at_a_height_of_-1.17_ang": ["P 0.000 0.000 0.000", "Pt 1.014 0.888 1.831", "Pt -0.497 -1.626 1.700", "Pt 2.332 0.019 -0.629", "Pt 0.783 2.291 -0.623", "Pt 0.821 -2.271 -0.644", "Pt -1.829 0.806 1.547", "Pt -1.924 -2.353 -0.657", "Pt 0.904 0.818 -2.929", "Pt -1.932 2.449 -0.668", "Pt 2.317 -1.605 1.732", "Pt -0.494 -1.555 -2.918", "Pt -3.304 0.030 -0.664", "Pt -1.854 0.816 -2.882", "Pt -0.502 3.253 1.691", "Pt -3.281 -1.568 1.673", "Pt -0.487 0.026 4.014", "Pt 2.311 -1.585 -2.935", "Pt 3.729 0.843 1.724", "Pt 2.305 3.301 1.699", "Pt -0.471 3.248 -2.920", "Pt 3.682 -2.388 -0.644", "Pt 0.876 -4.002 1.704", "Pt 3.659 2.440 -0.630", "Pt -3.276 -1.584 -2.934", "Pt 2.323 0.016 4.062", "Pt 0.910 -2.380 4.023", "Pt 3.705 0.824 -2.937", "Pt 0.914 2.475 4.044", "Pt -3.282 3.211 1.694"], "at_the_reference": ["P 0.000 0.000 0.000", "Pt 1.135 -0.642 1.867", "Pt -1.693 -0.605 1.633", "Pt 0.991 -2.154 -0.538", "Pt -0.311 1.785 1.626", "Pt 2.368 0.240 -0.539", "Pt -1.747 -2.218 -0.588", "Pt 1.062 2.646 -0.590", "Pt -3.100 0.215 -0.587", "Pt -0.330 -1.395 -2.832", "Pt -1.724 2.600 -0.588", "Pt 1.055 1.004 -2.832", "Pt -1.683 0.985 -2.798", "Pt -0.356 -3.053 1.736", "Pt 2.476 1.855 1.734", "Pt -3.120 1.816 1.701", "Pt 2.461 -1.408 -2.818", "Pt 2.450 -3.026 1.751", "Pt 3.857 -0.586 1.750", "Pt -0.337 -1.425 4.027", "Pt 1.077 1.024 4.026", "Pt -1.701 0.996 3.964", "Pt -3.110 -1.407 -2.841", "Pt 3.828 -2.196 -0.540", "Pt -0.325 3.417 -2.842", "Pt -3.121 -2.996 1.718", "Pt -0.337 -4.625 -0.567", "Pt 1.046 4.220 1.717", "Pt -1.745 4.203 1.702", "Pt 1.069 -3.805 -2.827"]}, "notes_on_the_results": {"doubts": ["The guest lies 0.67 Å off its site at the reference, and not every direction was tried at each site. "]}, "run_times": ["r²SCAN relaxation of the perfect crystal, in the DFT code (1 atoms): 16 s on 8 vCPUs (AMD EPYC).", "r²SCAN relaxation of a fault, with single points of it and of the perfect crystal, in the DFT code (11 atoms): 445 s on 16 vCPUs (AMD EPYC).", "a search of a guest's sites and forms on the learned potential PET-MAD (132 atoms): 101 s on 16 vCPUs (AMD EPYC).", "r²SCAN runs of the wide cell without a guest, in the DFT code, 2 runs (132 atoms): 62 to 1,189 s each on 16 vCPUs (AMD EPYC).", "r²SCAN relaxation and single point of a guest at one site, in the DFT code, 6 runs (132 atoms): 2,147 to 5,505 s each on 16 vCPUs (AMD EPYC, AMD EPYC 9755, Intel Xeon Platinum 8259CL).", "r²SCAN relaxation and single point of a guest at one site, in the DFT code, 4 runs (132 atoms): 108 to 171 s each on one H100.", "PBEsol search for the perfect crystal's volume, in the DFT code (1 atoms): 5 s on 8 vCPUs (AMD EPYC).", "PBEsol single points on r²SCAN's structures, in the DFT code, 3 runs (132 atoms): 1,113 to 2,541 s each on 16 vCPUs (AMD EPYC 9755, Intel Xeon 6975P-C, Intel Xeon Platinum 8259CL).", "RPBE search for the perfect crystal's volume, in the DFT code (1 atoms): 5 s on 8 vCPUs (AMD EPYC).", "RPBE single points on r²SCAN's structures, in the DFT code, 3 runs (132 atoms): 1,175 to 2,624 s each on 16 vCPUs (Intel Xeon 6975P-C, Intel Xeon Platinum 8124M)."]}